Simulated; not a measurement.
{"formula": "Ca2CuO2Cl", "space_group": "R-3m", "property": "band gap", "method": {"name": "HSE06, without phonons or spin–orbit coupling, but for the values that name the coupling", "program": "dft", "known_error": "In our tests on crystals other than halides to which it gave 4 to 6 eV, HSE06 missed 14 measured band gaps by 0.4 eV on average, nearly always too narrow, and 28 edges of absorption by as much, either way."}, "notes": ["HSE06's band edges were sought on its k-mesh, at points where the ground state's bands lie at or near their edges, and where its own levels pointed to a narrower gap. So a place that symmetry doesn't fix is usually taken from those bands, and is only rough.", "Coordinates of k are in the reciprocal axes of the conventional cell.", "The remaining notes are on the crystal's structure and ground state.", "r²SCAN binds monovalent Cu in oxides too weakly against divalent Cu and the metal, by about 0.1 eV for each Cu atom in our test against measurement. So it makes Cu₂O unstable against CuO and Cu, though the real one is stable."], "structure": {"cell": {"a": 3.73, "c": 26.934}, "sites": [["Ca", "6c", 0, 0, 0.2427], ["Cu", "3a", 0, 0, 0], ["O", "6c", 0, 0, 0.0669], ["Cl", "3b", 0, 0, 0.5]], "relaxed_in": "r²SCAN", "starting_structure": "a calculated one, made by putting other elements into a structure from the Materials Project or the Crystallography Open Database and relaxing it with the learned potential PET-OMat"}, "values": {"band_gap_eV": 4.21, "gap_type": "indirect", "valence_top_at": "near k = (0.4, 0.2, 0.5)", "conduction_bottom_at": "zone-boundary point k = (0.5, 0, 0.5)", "least_direct_gap_eV": 4.28, "least_direct_gap_at": "zone-boundary point k = (0.5, 0, 0.5)", "band_gap_with_spin_orbit_eV": 4.18}, "ground_state": {"method": "r²SCAN", "program": "dft", "energy_above_hull_meV_per_atom": 2, "band_gap_eV": 3.17, "magnetic_order": "none"}, "notes_on_the_results": {"notes": ["The gap with spin–orbit coupling is HSE06's, less the 0.03 eV that the coupling takes from the gap in r²SCAN on this structure."]}, "run_times": {"this_property": ["HSE06 single point with band energies, 2 runs (6 atoms, 50 k-points): 8 s (bands at 1 k-point) and 10 s (bands at 2 k-points) on 16 vCPUs.", "r²SCAN+SOC single point with band energies (6 atoms, 100 k-points, with a search for the band edges over many further k-points): 9 s on 16 vCPUs (Intel Xeon).", "Together these used 7.2 vCPU-minutes.", "Of these, the runs added for a study of the band edges with spin–orbit coupling (methods run: r²SCAN+SOC) used 2.4 vCPU-minutes.", "A calculation may also rest on runs that weren't added for it."]}}